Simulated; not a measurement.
{"formula": "HfCu2Au2", "space_group": "R-3m", "property": "Bader charges", "method": {"name": "r²SCAN, with Bader's analysis of the density", "program": "our DFT code", "known_error": "In our tests on over 100 crystals, our DFT code's and VASP's mean charges of an element differed by 0.01 e in the median, and by about 0.3 e at most, in perchlorates, where our DFT code's match a calculation with all the electrons."}, "notes": ["A Bader charge is not an oxidation state: in a salt it's usually smaller, and in an alloy it also counts how the atoms share the space.", "Our own script averages the atoms' charges, and gives any maximum of the density on a bond between two like atoms of a non-metal or metalloid to those atoms.", "Electrons between the atoms, as in an electride, count as an atom's unless the density has a maximum there.", "The values leave out spin–orbit coupling."], "values": {"mean_charges_e": {"Hf": 1.82, "Cu": -0.07, "Au": -0.84}, "mean_basin_volumes_Å3": {"Hf": 13.1, "Cu": 12.4, "Au": 19.8}}, "structure": {"cell": {"a": 4.463, "c": 13.456}, "sites": [["Hf", "3a", 0, 0, 0], ["Cu", "6c", 0, 0, 0.4111], ["Au", "6c", 0, 0, 0.2159]], "relaxed_in": "r²SCAN", "starting_structure": "a calculated one from the Alexandria database"}, "ground_state": {"method": "r²SCAN", "program": "our DFT code", "energy_above_hull_meV_per_atom": 81, "magnetic_order": "none"}, "notes_on_the_results": {"notes": ["The remaining notes are on the crystal's structure and ground state.", "The crystal's relaxation began in space group C2/m with 5 atoms in the primitive cell, and ended within 0.03 Å of the higher symmetry of space group R-3m."]}, "run_times": {"this_property": ["Our DFT code, r²SCAN single point with Bader charges (5 atoms, 1,152 k-points): 45 s on 4 vCPUs (Intel Xeon)."]}}